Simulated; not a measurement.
{"formula": "Nb2IrTe6", "space_group": "C2/m", "property": "relaxed structure and formation energy", "method": {"name": "r²SCAN+rVV10", "program": "dft", "known_error": "On layered crystals in our tests, it missed measured formation enthalpies by 0.08 eV per atom and volumes by 1.9% on average. Its competing phases and elements may have used any of our builds. Put on one zero, their energies agreed within 0.13 meV per atom in nine of ten, but about one magnetic run in fifty ended in another state."}, "notes": ["A learned potential took the relaxation's first steps, and DFT finished it. No distortion of lower symmetry was looked for, except any that an order of spins or orbitals brings, so the crystal may be unstable against one.", "The values with spin–orbit coupling rest on a further run, with no atom moved. All the others leave it out.", "The hull is built from a list of measured and predicted phases of these elements, in the same method. Most of those were relaxed by a learned potential and then loosely by DFT, which in a few left the potential's cell as it was.", "In our tests the cohesive energies of 22 transition metals missed by 0.4 eV per atom on average, and a compound carries its elements' errors in proportion.", "The states at the Fermi level are averaged over about 0.1 eV.", "A label such as Te1 counts that element's sites, in the structure's order.", "The formation energy is relative to fcc Ir, bcc Nb and trigonal Te.", "Our list of phases has no other structure of this formula, so none was compared."], "structure": {"cell": {"a": 15.017, "b": 3.637, "c": 9.049, "beta": 104.22}, "sites": [["Ir", "2a", 0, 0, 0], ["Nb", "4i", 0.3162, 0, 0.6212], ["Te", "4i", 0.128, 0, 0.5708], ["Te", "4i", 0.1795, 0, 0.1305], ["Te", "4i", 0.4947, 0, 0.2085]], "relaxed_in": "r²SCAN+rVV10", "before_relaxation": {"source": "a calculated one from the Alexandria database", "space_group": "C2/m", "cell": {"a": 15.343, "b": 3.637, "c": 9.139, "beta": 104.44}, "sites": [["Ir", "2a", 0, 0, 0], ["Nb", "4i", 0.3154, 0, 0.6201], ["Te", "4i", 0.1294, 0, 0.5723], ["Te", "4i", 0.1775, 0, 0.1313], ["Te", "4i", 0.4986, 0, 0.2114]]}}, "values": {"formation_energy_eV_per_atom": -0.407, "energy_above_hull_meV_per_atom": 88, "cohesive_energy_eV_per_atom": 4.43, "band_gap_eV": 0.0, "states_at_fermi_level_per_eV_per_atom": 0.48, "unenhanced_sommerfeld_coefficient_mJ_per_K2_per_mol_of_atoms": 1.13, "density_g_per_cm3": 7.93, "volume_Å3_per_atom": 26.62, "magnetic_order": "none", "formation_energy_with_spin_orbit_eV_per_atom": -0.404, "band_gap_with_spin_orbit_eV": 0.0, "states_at_fermi_level_with_spin_orbit_per_eV_per_atom": 0.48, "dimensions_of_bonding": 2, "is_polar": false, "nearest_neighbours_Å": {"Ir–Te": 2.64, "Nb–Te": 2.75}, "neighbours": {"Ir": "6 Te (4 at 2.64 and 2 at 2.66 Å) [IrTe₆ octahedron, angles 84 to 96°]", "Nb": "6 Te (1 at 2.75, 2 at 2.78 and 3 at 2.88 Å) and 2 Nb at 3.15 Å [NbTe₆ octahedron, angles 76 to 111°]", "Te1": "3 Nb (1 at 2.75 and 2 at 2.78 Å)", "Te2": "1 Ir at 2.66 Å and 2 Nb at 2.88 Å", "Te3": "2 Ir at 2.64 Å and 1 Nb at 2.88 Å"}, "shortest_distances_of_other_pairs_Å": {"Ir–Ir": 3.64}, "lowest_mixture_of_other_formulas": [{"formula": "NbIrTe4", "space_group": "Pmn2_1", "share_of_atoms": 0.667, "formation_energy_eV_per_atom": -0.469, "structure_is_from": "the Materials Project"}, {"formula": "NbTe2", "space_group": "C2/m", "share_of_atoms": 0.333, "formation_energy_eV_per_atom": -0.547, "structure_is_from": "the Materials Project"}], "energy_above_that_mixture_meV_per_atom": 88}, "notes_on_the_results": {"notes": ["Through its 6 Te, Ir shares edges with 2 Ir and 4 Nb. Through its 6 Te, Nb shares edges with 2 Ir and 4 Nb.", "The strongest bonds, judged by their lengths, form layers, and the shortest contact between those is Te–Te at 3.54 Å.", "No lower state came from starting with parallel or opposed spins."]}, "run_times": {"relaxation_and_ground_state": ["The learned potential PET-MAD, first guess at the structure, which DFT may not use (9 atoms): 12 s on 4 vCPUs (AMD EPYC).", "r²SCAN+rVV10 single point, 4 runs (9 atoms): from 13 s (144 k-points, light settings) to 19 s (36 k-points, spin-polarised) on 4 vCPUs (AMD EPYC), summing to 62 s.", "r²SCAN+rVV10 single point, 9 runs (light settings): from 7 s (9 atoms, 192 k-points) to 50 s (18 atoms, 96 k-points, spin-polarised) on 16 vCPUs (AMD EPYC), summing to 2.3 min.", "r²SCAN+rVV10 relaxation, 2 runs (9 atoms): 23 s (160 k-points, 10 steps) and 28 s (432 k-points, 6 steps) on 16 vCPUs (AMD EPYC).", "r²SCAN+rVV10 single point with band energies (9 atoms, 240 k-points, bands at 282 k-points): 10 s on 16 vCPUs (AMD EPYC).", "r²SCAN+rVV10 single point with density of states (9 atoms, 96 k-points, 768-point k-mesh for the density of states): 15 s on 16 vCPUs (AMD EPYC).", "r²SCAN+rVV10+SOC single point with density of states (9 atoms, 96 k-points, 768-point k-mesh for the density of states): 48 s on 16 vCPUs (AMD EPYC).", "Together these used 75 vCPU-minutes."]}}